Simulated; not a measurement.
{"formula": "Ni3RhGa4", "space_group": "R3", "property": "relaxed structure and formation energy", "method": {"name": "r²SCAN", "program": "dft", "known_error": "On alloys and other crystals with few anions or none in our tests, it missed measured formation enthalpies by 0.05 eV per atom and volumes by 1.5% on average. Its competing phases and elements may have used any of our builds. Put on one zero, their energies agreed within 0.13 meV per atom in nine of ten, but about one magnetic run in fifty ended in another state."}, "notes": ["A learned potential took the relaxation's first steps, and DFT finished it. No distortion of lower symmetry was looked for, except any that an order of spins or orbitals brings, so the crystal may be unstable against one.", "The hull is built from a list of measured and predicted phases of these elements, in the same method. Most of those were relaxed by a learned potential and then loosely by DFT, which in a few left the potential's cell as it was.", "In our tests the cohesive energies of 22 transition metals missed by 0.4 eV per atom on average, and a compound carries its elements' errors in proportion.", "The states at the Fermi level are averaged over about 0.1 eV.", "A label such as Ga1 counts that element's sites, in the structure's order.", "The formation energy is relative to ferromagnetic fcc Ni, fcc Rh and α-Ga.", "Our list of phases has no other structure of this formula, so none was compared."], "structure": {"cell": {"a": 6.589, "c": 8.15}, "sites": [["Ni", "9b", 0.0248, 0.7683, 0], ["Rh", "3a", 0, 0, 0.5219], ["Ga", "3a", 0, 0, 0.2201], ["Ga", "9b", 0.1063, 0.3997, 0.4336]], "relaxed_in": "r²SCAN", "before_relaxation": {"source": "a calculated one, made by putting other elements into a structure from the Materials Project or the Crystallography Open Database and relaxing it with the learned potential PET-OMat", "space_group": "R3", "cell": {"a": 6.663, "c": 8.234}, "sites": [["Ni", "9b", 0.0252, 0.768, 0], ["Rh", "3a", 0, 0, 0.522], ["Ga", "3a", 0, 0, 0.2197], ["Ga", "9b", 0.1065, 0.3994, 0.4332]]}}, "values": {"formation_energy_eV_per_atom": -0.446, "energy_above_hull_meV_per_atom": 37, "cohesive_energy_eV_per_atom": 4.29, "band_gap_eV": 0.0, "states_at_fermi_level_per_eV_per_atom": 0.57, "unenhanced_sommerfeld_coefficient_mJ_per_K2_per_mol_of_atoms": 1.35, "density_g_per_cm3": 9.07, "volume_Å3_per_atom": 12.77, "magnetic_order": "none", "dimensions_of_bonding": 3, "is_polar": true, "nearest_neighbours_Å": {"Ni–Ga": 2.41, "Rh–Ga": 2.46}, "neighbours": {"Ni": "7 Ga at 2.41 to 2.61 Å, 4 Ni (2 at 2.80 and 2 at 2.91 Å) and 2 Rh at 2.88 and 2.90 Å", "Rh": "7 Ga (1 at 2.46, 3 at 2.47 and 3 at 2.59 Å) and 6 Ni (3 at 2.88 and 3 at 2.90 Å)", "Ga1": "6 Ni (3 at 2.41 and 3 at 2.61 Å), 1 Rh at 2.46 Å and 6 Ga (3 at 2.88 and 3 at 2.93 Å)", "Ga2": "5 Ni at 2.41 to 2.57 Å, 2 Rh at 2.47 and 2.59 Å and 6 Ga at 2.85 to 2.93 Å"}, "lowest_mixture_of_other_formulas": [{"formula": "NiGa", "space_group": "P6/mmm", "share_of_atoms": 0.75, "formation_energy_eV_per_atom": -0.402, "structure_is_by_analogy": true}, {"formula": "RhGa", "space_group": "Pm-3m", "share_of_atoms": 0.25, "formation_energy_eV_per_atom": -0.727, "structure_is_from": "the Materials Project"}], "energy_above_that_mixture_meV_per_atom": 37}, "notes_on_the_results": {"notes": ["The NiGa in the mixture lies 41 meV per atom below a measured form, which is in space group Pm-3m (COD 1523760).", "No lower state came from starting with parallel or opposed spins."]}, "run_times": {"relaxation_and_ground_state": ["r²SCAN single point, 8 runs (8 atoms): from 12 s (108 k-points, spin-polarised) to 32 s (864 k-points) on 4 vCPUs (AMD EPYC), summing to 2.5 min.", "r²SCAN single point, 5 runs (spin-polarised, light settings): from 15 s (16 atoms, 162 k-points) to 44 s (16 atoms, 216 k-points) on 16 vCPUs (AMD EPYC), summing to 2.7 min.", "r²SCAN relaxation (8 atoms, 432 k-points, 5 steps): 13 s on 16 vCPUs (AMD EPYC).", "r²SCAN single point with band energies (8 atoms, 432 k-points, bands at 342 k-points): 17 s on 16 vCPUs (AMD EPYC).", "Together these used 61 vCPU-minutes."]}}